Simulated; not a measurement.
{"pair": "Rb–Ag", "atomic_numbers": [37, 47], "series": ["Short-range repulsion between Rb and another atom", "Short-range repulsion between Ag and another atom"], "about": "The energy of two neutral atoms as they're pushed together, over that of the separate atoms in the same method. It sets how an ion scatters and slows in plasma etching, sputtering and implantation. Each value is that of the lowest electronic state found with the nuclei at rest. A real collision can be too fast to stay in that state, and can eject electrons, and in a solid the neighbours change the last few eV.", "method": "All-electron calculations in PySCF, spin-unrestricted, with scalar relativity (spin-free X2C), Gaussian nuclei, density fitting and no spin–orbit coupling. The basis is Dyall's uncontracted all-electron triple-zeta one, to which we added even-tempered diffuse functions, and d and f functions in its gaps. It has no counterpoise correction. Of the functionals, r²SCAN is the main one, and only ωB97M-V has a term for dispersion.", "search": "At each distance r²SCAN searched the spins and the numbers of filled σ, π, δ and φ orbitals, in the like double-zeta basis, with real orbitals and the symmetry C2v. It moved one electron at a time, tried the neighbouring distances' configurations and orbitals, and tried opposite spins on the two atoms. The other methods ranked up to twelve of its configurations within 2 eV of its lowest, in that basis. Its own lowest few and each of theirs were then run in the triple-zeta basis, where each method gives its lowest. They all start from r²SCAN's orbitals, so they can miss a state that it puts higher or lacks, as where Hartree–Fock would part the two spins further, or slide into another of the same symmetry. No solution's stability was tested, so one may be a saddle point, and too high. For each free atom, up to eight within 2 eV were run in every method. A d-block atom was also run from every high-spin filling of its s and d orbitals, and of their hybrids. Under about 100 eV, Hartree–Fock then made a like search of its own for the pair, and gives the lower of its two results. MP2 and CCSD(T) weren't run on that search's states.", "correlated_methods": "CCSD(T) is unrestricted MP2 in the triple-zeta basis, plus the difference between CCSD(T) and MP2 in the double-zeta one, without its highest empty orbitals. For the pair it's the lowest over the configurations that are lowest in r²SCAN, ωB97M-V or MP2. A run with an amplitude over 0.6 has broken down, and isn't counted, for the pair or for an atom. CCSD(T) also needs the same Hartree–Fock determinant in both bases. So under 100 eV it isn't given where a jump in the difference between their MP2 correlation energies suggests otherwise, as at about 0.2% of points. MP2 and CCSD(T) correlate the outer 26 of the 84 electrons, and are given only at distances where a gap still lies between those and the rest. In MP2 tests of four heavy pairs that freeze shallow shells, that raised the repulsion by up to 4% at 20 to 110 eV, and by up to 16% at a few eV.", "formulas": "ZBL, Kr–C and Molière aren't calculations of this pair. They're the general screened Coulomb formulas that simulators of sputtering and implantation use, with the last two on Firsov's screening length, as in SDTrimSP's manual (Mutzke et al., report IPP 2019-02).", "numerical_checks": "A sample of 89 pairs was searched again, about twice as widely. Atoms with open d shells are the hardest to search, and there is one such atom in 39 of those pairs, and two in 14. Of the sample's 1845 distances, the second search was over 0.05 eV lower at 5 (at worst by 0.08 eV, for Mg–La at 2.2 Å, or 4% of its energy of 2.11 eV), and the first at 4 (at worst by 0.12 eV, for Br–Zr at 2 Å, or 7.1% of its energy of -1.67 eV). At 24 test geometries of 12 pairs, a much finer grid, exact integrals on the same density, and dropping fewer nearly dependent functions each moved r²SCAN's repulsion by at most 0.004 eV, and at most 0.7%.", "lab_check": "This sort of pair hasn't been checked against measurements, which we have only for pairs of noble gases. Pairs of noble gases missed our check against 26 curves of 14 pairs, which were fitted to the scattering of fast beams between 1954 and 1974, and mostly come from one review (Leonas, Sov. Phys. Usp. 15, 266 (1973)). At the middles of those curves, from 0.4 to 78 eV, r²SCAN's closest approach is off by a mean 5.4% (the mark was 5%, the signed mean is +3.7% and the worst 13%), CCSD(T)'s by 5.4% and the ZBL formula's by 9.7%. In its changes between pairs, of a mean 0.61 Å, r²SCAN is off by 21% (the mark was a third), with the right sign in 219 of the 222 over 0.1 Å.", "free_atoms_in_r²SCAN": {"Rb": {"spin": 1, "highest_filled_level_eV": -2.49}, "Ag": {"spin": 1, "highest_filled_level_eV": -4.94}}, "energies_eV": [{"distance_Å": 0.3, "r²SCAN": 10406.4, "LDA": 10380.2, "PBE0": 10399.9, "ωB97M-V": 10406.2, "Hartree–Fock": 10418.3, "ZBL": 10671.5, "Kr–C": 10187.3, "Molière": 10799.2}, {"distance_Å": 0.35, "r²SCAN": 7067.1, "LDA": 7045.0, "PBE0": 7062.2, "ωB97M-V": 7067.3, "Hartree–Fock": 7079.6, "ZBL": 7151.3, "Kr–C": 6821.5, "Molière": 7562.8}, {"distance_Å": 0.4, "r²SCAN": 5014.3, "LDA": 4996.8, "PBE0": 5011.7, "ωB97M-V": 5015.5, "Hartree–Fock": 5029.3, "ZBL": 4959.9, "Kr–C": 4716.1, "Molière": 5462.2}, {"distance_Å": 0.45, "r²SCAN": 3527.0, "LDA": 3513.7, "PBE0": 3524.8, "ωB97M-V": 3527.7, "Hartree–Fock": 3534.5, "MP2": 3531.3, "CCSD(T)": 3531.5, "ZBL": 3536.1, "Kr–C": 3345.7, "Molière": 4032.6}, {"distance_Å": 0.5, "r²SCAN": 2543.8, "LDA": 2532.4, "PBE0": 2542.0, "ωB97M-V": 2544.3, "Hartree–Fock": 2550.4, "MP2": 2545.6, "CCSD(T)": 2546.4, "ZBL": 2578.0, "Kr–C": 2424.9, "Molière": 3025.7}, {"distance_Å": 0.6, "r²SCAN": 1437.2, "LDA": 1428.8, "PBE0": 1436.3, "ωB97M-V": 1437.9, "Hartree–Fock": 1443.9, "MP2": 1439.0, "CCSD(T)": 1439.7, "ZBL": 1443.9, "Kr–C": 1341.0, "Molière": 1762.6}, {"distance_Å": 0.7, "r²SCAN": 867.1, "LDA": 860.5, "PBE0": 866.5, "ωB97M-V": 867.8, "Hartree–Fock": 873.2, "MP2": 869.2, "CCSD(T)": 869.7, "ZBL": 852.3, "Kr–C": 781.9, "Molière": 1059.7}, {"distance_Å": 0.8, "r²SCAN": 530.1, "LDA": 524.6, "PBE0": 529.6, "ωB97M-V": 530.7, "Hartree–Fock": 535.5, "MP2": 531.5, "CCSD(T)": 532.1, "ZBL": 523.1, "Kr–C": 473.9, "Molière": 651.1}, {"distance_Å": 0.9, "r²SCAN": 322.4, "LDA": 318.2, "PBE0": 322.1, "ωB97M-V": 322.9, "Hartree–Fock": 326.7, "MP2": 323.0, "CCSD(T)": 323.6, "ZBL": 331.0, "Kr–C": 295.6, "Molière": 406.6}, {"distance_Å": 1.0, "r²SCAN": 199.1, "LDA": 195.8, "PBE0": 198.9, "ωB97M-V": 199.5, "Hartree–Fock": 202.6, "MP2": 199.1, "CCSD(T)": 199.8, "ZBL": 214.8, "Kr–C": 188.3, "Molière": 257.1}, {"distance_Å": 1.1, "r²SCAN": 126.0, "LDA": 123.3, "PBE0": 126.0, "ωB97M-V": 126.4, "Hartree–Fock": 129.3, "MP2": 125.8, "CCSD(T)": 126.5, "ZBL": 142.5, "Kr–C": 122.0, "Molière": 164.2}, {"distance_Å": 1.2, "r²SCAN": 81.51, "LDA": 79.24, "PBE0": 81.55, "ωB97M-V": 81.89, "Hartree–Fock": 84.65, "MP2": 81.19, "CCSD(T)": 81.86, "ZBL": 96.4, "Kr–C": 79.97, "Molière": 105.8}, {"distance_Å": 1.3, "r²SCAN": 53.48, "LDA": 51.46, "PBE0": 53.56, "ωB97M-V": 53.84, "Hartree–Fock": 56.57, "MP2": 53.11, "CCSD(T)": 53.78, "ZBL": 66.38, "Kr–C": 52.94, "Molière": 68.6}, {"distance_Å": 1.4, "r²SCAN": 35.31, "LDA": 33.5, "PBE0": 35.44, "ωB97M-V": 35.67, "Hartree–Fock": 38.34, "MP2": 34.93, "CCSD(T)": 35.59, "ZBL": 46.45, "Kr–C": 35.33, "Molière": 44.76}, {"distance_Å": 1.5, "r²SCAN": 23.33, "LDA": 21.69, "PBE0": 23.5, "ωB97M-V": 23.69, "Hartree–Fock": 26.28, "MP2": 22.97, "CCSD(T)": 23.59, "ZBL": 32.99, "Kr–C": 23.72, "Molière": 29.35}, {"distance_Å": 1.6, "r²SCAN": 15.37, "LDA": 13.89, "PBE0": 15.58, "ωB97M-V": 15.73, "Hartree–Fock": 18.21, "MP2": 15.05, "CCSD(T)": 15.6, "ZBL": 23.75, "Kr–C": 16.01, "Molière": 19.33}, {"distance_Å": 1.8, "r²SCAN": 6.481, "LDA": 5.273, "PBE0": 6.734, "ωB97M-V": 6.826, "Hartree–Fock": 9.032, "MP2": 6.283, "CCSD(T)": 6.67, "ZBL": 12.75, "Kr–C": 7.387, "Molière": 8.485}, {"distance_Å": 2.0, "r²SCAN": 2.393, "LDA": 1.394, "PBE0": 2.655, "ωB97M-V": 2.693, "Hartree–Fock": 4.656, "MP2": 2.291, "CCSD(T)": 2.535, "ZBL": 7.123, "Kr–C": 3.454, "Molière": 3.77}, {"distance_Å": 2.2, "r²SCAN": 0.402, "LDA": -0.435, "PBE0": 0.653, "ωB97M-V": 0.642, "Hartree–Fock": 2.422, "MP2": 0.336, "CCSD(T)": 0.491, "ZBL": 4.102, "Kr–C": 1.632, "Molière": 1.692}, {"distance_Å": 2.4, "r²SCAN": -0.627, "LDA": -1.337, "PBE0": -0.397, "ωB97M-V": -0.451, "Hartree–Fock": 1.193, "MP2": -0.693, "CCSD(T)": -0.588, "ZBL": 2.419, "Kr–C": 0.778, "Molière": 0.766}, {"distance_Å": 2.6, "r²SCAN": -1.169, "LDA": -1.777, "PBE0": -0.962, "ωB97M-V": -1.05, "Hartree–Fock": 0.481, "MP2": -1.24, "CCSD(T)": -1.167, "ZBL": 1.452, "Kr–C": 0.373, "Molière": 0.349}], "closest_approach": {"about": "The turning point of a head-on collision with that energy in the centre-of-mass frame, by interpolating each method's energies.", "values": [{"energy_eV": 1, "distance_Å": {"r²SCAN": 2.124, "LDA": 2.033, "PBE0": 2.154, "ωB97M-V": 2.154, "Hartree–Fock": 2.443, "MP2": 2.116, "CCSD(T)": 2.136, "ZBL": 2.75, "Kr–C": 2.332, "Molière": 2.332}, "formulas'_errors_in_%_of_r²SCAN's_distance": {"ZBL": 29.4, "Kr–C": 9.8, "Molière": 9.8}, "of_the_methods_but_Hartree–Fock": {"spread_in_%_of_r²SCAN's_distance": 5.7, "against_ZBL": "all stop the atoms closer together"}}, {"energy_eV": 3, "distance_Å": {"r²SCAN": 1.959, "LDA": 1.898, "PBE0": 1.976, "ωB97M-V": 1.979, "Hartree–Fock": 2.135, "MP2": 1.952, "CCSD(T)": 1.969, "ZBL": 2.318, "Kr–C": 2.037, "Molière": 2.057}, "formulas'_errors_in_%_of_r²SCAN's_distance": {"ZBL": 18.3, "Kr–C": 4.0, "Molière": 5.0}, "of_the_methods_but_Hartree–Fock": {"spread_in_%_of_r²SCAN's_distance": 4.1, "against_ZBL": "all stop the atoms closer together"}}, {"energy_eV": 10, "distance_Å": {"r²SCAN": 1.701, "LDA": 1.671, "PBE0": 1.707, "ωB97M-V": 1.71, "Hartree–Fock": 1.77, "MP2": 1.695, "CCSD(T)": 1.706, "ZBL": 1.882, "Kr–C": 1.721, "Molière": 1.76}, "formulas'_errors_in_%_of_r²SCAN's_distance": {"ZBL": 10.6, "Kr–C": 1.2, "Molière": 3.5}, "of_the_methods_but_Hartree–Fock": {"spread_in_%_of_r²SCAN's_distance": 2.3, "against_ZBL": "all stop the atoms closer together"}}, {"energy_eV": 30, "distance_Å": {"r²SCAN": 1.439, "LDA": 1.426, "PBE0": 1.441, "ωB97M-V": 1.442, "Hartree–Fock": 1.465, "MP2": 1.436, "CCSD(T)": 1.442, "ZBL": 1.529, "Kr–C": 1.441, "Molière": 1.495}, "formulas'_errors_in_%_of_r²SCAN's_distance": {"ZBL": 6.2, "Kr–C": 0.1, "Molière": 3.9}, "of_the_methods_but_Hartree–Fock": {"spread_in_%_of_r²SCAN's_distance": 1.2, "against_ZBL": "all stop the atoms closer together"}}, {"energy_eV": 100, "distance_Å": {"r²SCAN": 1.153, "LDA": 1.147, "PBE0": 1.153, "ωB97M-V": 1.153, "Hartree–Fock": 1.16, "MP2": 1.152, "CCSD(T)": 1.153, "ZBL": 1.19, "Kr–C": 1.147, "Molière": 1.213}, "formulas'_errors_in_%_of_r²SCAN's_distance": {"ZBL": 3.3, "Kr–C": -0.5, "Molière": 5.2}, "of_the_methods_but_Hartree–Fock": {"spread_in_%_of_r²SCAN's_distance": 0.6, "against_ZBL": "all stop the atoms closer together"}}, {"energy_eV": 300, "distance_Å": {"r²SCAN": 0.915, "LDA": 0.912, "PBE0": 0.915, "ωB97M-V": 0.915, "Hartree–Fock": 0.918, "MP2": 0.915, "CCSD(T)": 0.916, "ZBL": 0.922, "Kr–C": 0.897, "Molière": 0.966}, "formulas'_errors_in_%_of_r²SCAN's_distance": {"ZBL": 0.8, "Kr–C": -2.0, "Molière": 5.6}, "of_the_methods_but_Hartree–Fock": {"spread_in_%_of_r²SCAN's_distance": 0.4, "against_ZBL": "all stop the atoms closer together"}}, {"energy_eV": 1000, "distance_Å": {"r²SCAN": 0.671, "LDA": 0.67, "PBE0": 0.671, "ωB97M-V": 0.671, "Hartree–Fock": 0.672, "MP2": 0.672, "CCSD(T)": 0.672, "ZBL": 0.669, "Kr–C": 0.653, "Molière": 0.712}, "formulas'_errors_in_%_of_r²SCAN's_distance": {"ZBL": -0.4, "Kr–C": -2.7, "Molière": 6.0}, "of_the_methods_but_Hartree–Fock": {"spread_in_%_of_r²SCAN's_distance": 0.3, "against_ZBL": "all stop the atoms farther apart"}}, {"energy_eV": 3000, "distance_Å": {"r²SCAN": 0.4742, "LDA": 0.4736, "PBE0": 0.4741, "ωB97M-V": 0.4743, "Hartree–Fock": 0.4746, "MP2": 0.4743, "CCSD(T)": 0.4743, "ZBL": 0.4756, "Kr–C": 0.4666, "Molière": 0.502}, "formulas'_errors_in_%_of_r²SCAN's_distance": {"ZBL": 0.3, "Kr–C": -1.6, "Molière": 5.8}, "of_the_methods_but_Hartree–Fock": {"spread_in_%_of_r²SCAN's_distance": 0.1, "against_ZBL": "all stop the atoms closer together"}}]}, "momentum_transfer_cross_section": {"about": "The classical scattering integral of 1 − cos θ over the impact area, at that energy in the centre-of-mass frame, by our own quadrature. A calculated curve counts only where it's positive, so the pair's attraction is left out. The nuclear stopping is the energy that the moving atom loses to one at rest, integrated over the impact area, and so is that area times half its loss in a head-on collision. It's for the elements' mean masses, and leaves out electronic stopping.", "values": [{"energy_eV": 100, "area_Å²": {"r²SCAN": 4.8, "LDA": 4.75, "PBE0": 4.8, "ωB97M-V": 4.81, "Hartree–Fock": 4.86, "MP2": 4.79, "CCSD(T)": 4.81, "ZBL": 5.17, "Kr–C": 4.75, "Molière": 5.24}, "formulas'_errors_in_%_of_r²SCAN's_area": {"ZBL": 7.7, "Kr–C": -1.0, "Molière": 9.2}, "nuclear_stopping": {"Rb on Ag": {"energy_in_the_laboratory_eV": 179, "eV_Å²": {"r²SCAN": 424.0, "ZBL": 457.0}}, "Ag on Rb": {"energy_in_the_laboratory_eV": 226, "eV_Å²": {"r²SCAN": 536.0, "ZBL": 577.0}}}}, {"energy_eV": 300, "area_Å²": {"r²SCAN": 3.07, "LDA": 3.05, "PBE0": 3.07, "ωB97M-V": 3.07, "Hartree–Fock": 3.09, "MP2": 3.07, "CCSD(T)": 3.08, "ZBL": 3.17, "Kr–C": 2.99, "Molière": 3.42}, "formulas'_errors_in_%_of_r²SCAN's_area": {"ZBL": 3.3, "Kr–C": -2.6, "Molière": 11.5}, "nuclear_stopping": {"Rb on Ag": {"energy_in_the_laboratory_eV": 538, "eV_Å²": {"r²SCAN": 815.0, "ZBL": 842.0}}, "Ag on Rb": {"energy_in_the_laboratory_eV": 679, "eV_Å²": {"r²SCAN": 1030.0, "ZBL": 1060.0}}}}, {"energy_eV": 1000, "area_Å²": {"r²SCAN": 1.75, "LDA": 1.74, "PBE0": 1.74, "ωB97M-V": 1.75, "Hartree–Fock": 1.75, "MP2": 1.75, "CCSD(T)": 1.75, "ZBL": 1.73, "Kr–C": 1.65, "Molière": 1.95}, "formulas'_errors_in_%_of_r²SCAN's_area": {"ZBL": -0.9, "Kr–C": -5.6, "Molière": 11.6}, "nuclear_stopping": {"Rb on Ag": {"energy_in_the_laboratory_eV": 1792, "eV_Å²": {"r²SCAN": 1540.0, "ZBL": 1530.0}}, "Ag on Rb": {"energy_in_the_laboratory_eV": 2262, "eV_Å²": {"r²SCAN": 1950.0, "ZBL": 1930.0}}}}, {"energy_eV": 3000, "area_Å²": {"r²SCAN": 0.911, "LDA": 0.908, "PBE0": 0.911, "ωB97M-V": 0.911, "Hartree–Fock": 0.913, "MP2": 0.912, "CCSD(T)": 0.912, "ZBL": 0.912, "Kr–C": 0.875, "Molière": 1.03}, "formulas'_errors_in_%_of_r²SCAN's_area": {"ZBL": 0.1, "Kr–C": -3.9, "Molière": 13.2}, "nuclear_stopping": {"Rb on Ag": {"energy_in_the_laboratory_eV": 5377, "eV_Å²": {"r²SCAN": 2420.0, "ZBL": 2420.0}}, "Ag on Rb": {"energy_in_the_laboratory_eV": 6786, "eV_Å²": {"r²SCAN": 3050.0, "ZBL": 3050.0}}}}]}, "electronic_states": {"about": "In r²SCAN. The screening is the energy as a share of the bare nuclei's repulsion. The spin is the excess of electrons with one spin over those with the other, or 2S. Where S² is well over S(S + 1), the determinant mixes several spin states, and its spin needn't be the true ground state's. Other methods' spins are given where their lowest configuration's differs. A dipole is positive if the second atom's end is. The next configuration's energy is over the lowest's, and is given only where one that was run lies within 1 eV. It has to differ in its numbers of σ, π, δ or φ electrons, or of doubly filled orbitals.", "values": [{"distance_Å": 0.3, "screening": 0.125, "electrons": "31 σ, 37 π, 12 δ, 4 φ", "spin": 2, "S²": 2.0, "highest_filled_level_eV": -3.22, "dipole_D": 2.5, "next_configuration_eV": 0.37, "starts_tried": 18}, {"distance_Å": 0.35, "screening": 0.0988, "electrons": "32 σ, 36 π, 12 δ, 4 φ", "spin": 0, "S²": 0.28, "highest_filled_level_eV": -3.1, "dipole_D": 0.52, "next_configuration_eV": 0.53, "starts_tried": 18}, {"distance_Å": 0.4, "screening": 0.0801, "electrons": "33 σ, 36 π, 12 δ, 3 φ", "spin": 2, "S²": 2.0, "highest_filled_level_eV": -2.12, "dipole_D": 1.05, "starts_tried": 24}, {"distance_Å": 0.45, "screening": 0.0634, "electrons": "34 σ, 37 π, 12 δ, 1 φ", "spin": 4, "S²": 6.0, "highest_filled_level_eV": -2.62, "dipole_D": -0.45, "spin_in_other_methods": {"PBE0": 2, "ωB97M-V": 2, "MP2": 2, "CCSD(T)": 2}, "next_configuration_eV": 0.07, "starts_tried": 31}, {"distance_Å": 0.5, "screening": 0.0508, "electrons": "35 σ, 36 π, 13 δ", "spin": 2, "S²": 2.02, "highest_filled_level_eV": -3.29, "dipole_D": -2.25, "spin_in_other_methods": {"ωB97M-V": 0, "Hartree–Fock": 4, "MP2": 0, "CCSD(T)": 0}, "next_configuration_eV": 0.31, "starts_tried": 25}, {"distance_Å": 0.6, "screening": 0.0344, "electrons": "35 σ, 37 π, 12 δ", "spin": 2, "S²": 2.01, "highest_filled_level_eV": -2.45, "dipole_D": -3.19, "spin_in_other_methods": {"LDA": 0, "ωB97M-V": 0, "MP2": 0, "CCSD(T)": 0}, "next_configuration_eV": 0.21, "starts_tried": 18}, {"distance_Å": 0.7, "screening": 0.0242, "electrons": "35 σ, 37 π, 12 δ", "spin": 2, "S²": 2.01, "highest_filled_level_eV": -2.18, "dipole_D": -4.47, "spin_in_other_methods": {"LDA": 0, "PBE0": 0, "ωB97M-V": 0, "MP2": 0, "CCSD(T)": 0}, "next_configuration_eV": 0.18, "starts_tried": 15}, {"distance_Å": 0.8, "screening": 0.0169, "electrons": "36 σ, 36 π, 12 δ", "spin": 0, "S²": 0.0, "highest_filled_level_eV": -2.83, "dipole_D": -3.24, "next_configuration_eV": 0.52, "starts_tried": 12}, {"distance_Å": 0.9, "screening": 0.0116, "electrons": "36 σ, 36 π, 12 δ", "spin": 0, "S²": 0.0, "highest_filled_level_eV": -3.13, "dipole_D": -3.08, "starts_tried": 8}, {"distance_Å": 1.0, "screening": 0.00795, "electrons": "36 σ, 36 π, 12 δ", "spin": 0, "S²": 0.0, "highest_filled_level_eV": -3.3, "dipole_D": -3.56, "starts_tried": 8}, {"distance_Å": 1.1, "screening": 0.00553, "electrons": "36 σ, 36 π, 12 δ", "spin": 0, "S²": 0.0, "highest_filled_level_eV": -3.35, "dipole_D": -4.14, "starts_tried": 8}, {"distance_Å": 1.2, "screening": 0.00391, "electrons": "36 σ, 36 π, 12 δ", "spin": 0, "S²": 0.0, "highest_filled_level_eV": -3.33, "dipole_D": -4.69, "starts_tried": 8}, {"distance_Å": 1.3, "screening": 0.00278, "electrons": "36 σ, 36 π, 12 δ", "spin": 0, "S²": 0.0, "highest_filled_level_eV": -3.29, "dipole_D": -5.16, "starts_tried": 8}, {"distance_Å": 1.4, "screening": 0.00197, "electrons": "36 σ, 36 π, 12 δ", "spin": 0, "S²": 0.0, "highest_filled_level_eV": -3.27, "dipole_D": -5.52, "starts_tried": 8}, {"distance_Å": 1.5, "screening": 0.0014, "electrons": "36 σ, 36 π, 12 δ", "spin": 0, "S²": 0.0, "highest_filled_level_eV": -3.27, "dipole_D": -5.76, "starts_tried": 8}, {"distance_Å": 1.6, "screening": 0.000982, "electrons": "36 σ, 36 π, 12 δ", "spin": 0, "S²": 0.0, "highest_filled_level_eV": -3.3, "dipole_D": -5.93, "starts_tried": 8}, {"distance_Å": 1.8, "screening": 0.000466, "electrons": "36 σ, 36 π, 12 δ", "spin": 0, "S²": 0.0, "highest_filled_level_eV": -3.38, "dipole_D": -6.15, "starts_tried": 8}, {"distance_Å": 2.0, "screening": 0.000191, "electrons": "36 σ, 36 π, 12 δ", "spin": 0, "S²": 0.0, "highest_filled_level_eV": -3.46, "dipole_D": -6.4, "starts_tried": 8}, {"distance_Å": 2.2, "screening": 3.53e-05, "electrons": "36 σ, 36 π, 12 δ", "spin": 0, "S²": 0.0, "highest_filled_level_eV": -3.51, "dipole_D": -6.71, "starts_tried": 8}, {"distance_Å": 2.4, "screening": -6.01e-05, "electrons": "36 σ, 36 π, 12 δ", "spin": 0, "S²": 0.0, "highest_filled_level_eV": -3.51, "dipole_D": -7.08, "starts_tried": 8}, {"distance_Å": 2.6, "screening": -0.000121, "electrons": "36 σ, 36 π, 12 δ", "spin": 0, "S²": 0.0, "highest_filled_level_eV": -3.47, "dipole_D": -7.5, "starts_tried": 8}]}, "convergence_with_the_basis": [{"distance_Å": 0.5, "r²SCAN_eV": {"double_zeta": 2563.1, "triple_zeta": 2543.8, "quadruple_zeta": 2539.9}, "triple_over_quadruple_in_%": 0.2}, {"distance_Å": 0.9, "r²SCAN_eV": {"double_zeta": 324.6, "triple_zeta": 322.4, "quadruple_zeta": 321.4}, "triple_over_quadruple_in_%": 0.3}, {"distance_Å": 1.4, "r²SCAN_eV": {"double_zeta": 35.81, "triple_zeta": 35.31, "quadruple_zeta": 35.13}, "triple_over_quadruple_in_%": 0.5}, {"distance_Å": 2.0, "r²SCAN_eV": {"double_zeta": 2.392, "triple_zeta": 2.393, "quadruple_zeta": 2.366}, "triple_over_quadruple_in_%": 1.2}], "against_VASP": {"about": "How close VASP's PAW files can come. These are other runs than those above: r²SCAN without spin and with Fermi smearing of 0.3 eV, for the pair and its atoms, so that both codes treat spin and occupations alike. The values are free energies. VASP had its PBE-made files, a cubic box of 11 Å and the stated cutoff. Its error is against PySCF with all electrons, and includes those of its frozen cores, its overlapping spheres, its cutoff and its box, and that of PySCF's basis. The box's reached 3.5% in tests with Cs, at 3 eV. VASP's error is given as a percentage only where the all-electron repulsion is over 3 eV. A null is a run that didn't converge or finish, as VASP's may not where its spheres overlap far.", "values": [{"distance_Å": 1.0, "all_electrons_eV": 199.2, "VASP_eV": {"Rb_pv and Ag at 400 eV": 146.5, "Rb_sv and Ag_pv at 400 eV": 224.5, "Rb_sv_GW and Ag_sv_GW at 900 eV": 213.5}, "error_in_%": {"Rb_pv and Ag at 400 eV": -26.5, "Rb_sv and Ag_pv at 400 eV": 12.7, "Rb_sv_GW and Ag_sv_GW at 900 eV": 7.2}}, {"distance_Å": 1.1, "all_electrons_eV": 126.1, "VASP_eV": {"Rb_pv and Ag at 400 eV": 100.8, "Rb_sv and Ag_pv at 400 eV": 153.3, "Rb_sv_GW and Ag_sv_GW at 900 eV": 143.0}, "error_in_%": {"Rb_pv and Ag at 400 eV": -20.1, "Rb_sv and Ag_pv at 400 eV": 21.5, "Rb_sv_GW and Ag_sv_GW at 900 eV": 13.3}}, {"distance_Å": 1.2, "all_electrons_eV": 81.66, "VASP_eV": {"Rb_pv and Ag at 400 eV": 69.95, "Rb_sv and Ag_pv at 400 eV": 103.8, "Rb_sv_GW and Ag_sv_GW at 900 eV": 92.46}, "error_in_%": {"Rb_pv and Ag at 400 eV": -14.3, "Rb_sv and Ag_pv at 400 eV": 27.2, "Rb_sv_GW and Ag_sv_GW at 900 eV": 13.2}}, {"distance_Å": 1.3, "all_electrons_eV": 53.62, "VASP_eV": {"Rb_pv and Ag at 400 eV": 48.96, "Rb_sv and Ag_pv at 400 eV": 68.9, "Rb_sv_GW and Ag_sv_GW at 900 eV": 58.54}, "error_in_%": {"Rb_pv and Ag at 400 eV": -8.7, "Rb_sv and Ag_pv at 400 eV": 28.5, "Rb_sv_GW and Ag_sv_GW at 900 eV": 9.2}}, {"distance_Å": 1.4, "all_electrons_eV": 35.45, "VASP_eV": {"Rb_pv and Ag at 400 eV": 34.41, "Rb_sv and Ag_pv at 400 eV": 44.78, "Rb_sv_GW and Ag_sv_GW at 900 eV": 36.95}, "error_in_%": {"Rb_pv and Ag at 400 eV": -2.9, "Rb_sv and Ag_pv at 400 eV": 26.3, "Rb_sv_GW and Ag_sv_GW at 900 eV": 4.2}}, {"distance_Å": 1.5, "all_electrons_eV": 23.47, "VASP_eV": {"Rb_pv and Ag at 400 eV": 24.13, "Rb_sv and Ag_pv at 400 eV": 28.71, "Rb_sv_GW and Ag_sv_GW at 900 eV": 23.56}, "error_in_%": {"Rb_pv and Ag at 400 eV": 2.8, "Rb_sv and Ag_pv at 400 eV": 22.3, "Rb_sv_GW and Ag_sv_GW at 900 eV": 0.4}}, {"distance_Å": 1.6, "all_electrons_eV": 15.51, "VASP_eV": {"Rb_pv and Ag at 400 eV": 16.82, "Rb_sv and Ag_pv at 400 eV": 18.32, "Rb_sv_GW and Ag_sv_GW at 900 eV": 15.27}, "error_in_%": {"Rb_pv and Ag at 400 eV": 8.4, "Rb_sv and Ag_pv at 400 eV": 18.1, "Rb_sv_GW and Ag_sv_GW at 900 eV": -1.6}}, {"distance_Å": 1.8, "all_electrons_eV": 6.64, "VASP_eV": {"Rb_pv and Ag at 400 eV": 7.908, "Rb_sv and Ag_pv at 400 eV": 7.476, "Rb_sv_GW and Ag_sv_GW at 900 eV": 6.578}, "error_in_%": {"Rb_pv and Ag at 400 eV": 19.1, "Rb_sv and Ag_pv at 400 eV": 12.6, "Rb_sv_GW and Ag_sv_GW at 900 eV": -0.9}}, {"distance_Å": 2.0, "all_electrons_eV": 2.561, "VASP_eV": {"Rb_pv and Ag at 400 eV": 3.379, "Rb_sv and Ag_pv at 400 eV": 2.886, "Rb_sv_GW and Ag_sv_GW at 900 eV": 2.599}}, {"distance_Å": 2.2, "all_electrons_eV": 0.574, "VASP_eV": {"Rb_pv and Ag at 400 eV": 1.04, "Rb_sv and Ag_pv at 400 eV": 0.726, "Rb_sv_GW and Ag_sv_GW at 900 eV": 0.627}}]}, "run_times": ["a free atom's levels in PySCF, in r²SCAN and then Hartree–Fock, to choose its frozen core, 2 runs (1 atoms): 4 to 5 s each on 16 vCPUs (AMD EPYC).", "all-electron runs of a free atom in PySCF: a search of its configurations in r²SCAN, and then LDA, PBE0, ωB97M-V, Hartree–Fock, MP2 and CCSD(T), 2 runs (1 atoms): 30 to 75 s each on 16 vCPUs (AMD EPYC).", "all-electron runs of the pair at each distance in PySCF: a search of its configurations in r²SCAN, and then LDA, PBE0, ωB97M-V, Hartree–Fock, MP2 and CCSD(T) (2 atoms): 4,091 s on 32 vCPUs (AMD EPYC).", "a search of the pair's configurations, in all-electron Hartree–Fock in PySCF (2 atoms): 864 s on 16 vCPUs (AMD EPYC).", "all-electron runs of a free atom in PySCF, from each high-spin filling of its s and d orbitals: r²SCAN, LDA, PBE0, ωB97M-V, Hartree–Fock, MP2 and CCSD(T) (1 atoms): 29 s on 16 vCPUs (AMD EPYC).", "all-electron r²SCAN single points without spin in PySCF, of the pair and its atoms (2 atoms): 162 s on 16 vCPUs (AMD EPYC)."]}